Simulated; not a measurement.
{"material": "amorphous In₃₈Hf₂₉Zn₂₃Sn₁₀ oxide", "family": "amorphous oxide semiconductors", "design": {"base": "In", "second": "Zn", "second_percent": 23, "third": "Hf", "third_percent": 29, "fourth": "Sn", "fourth_percent": 10}, "nominal_atomic_percent": {"Hf": 11.24, "In": 14.73, "O": 61.24, "Sn": 3.88, "Zn": 8.91}, "method": "One cell of this glass, which learned potentials quenched from the melt and DFT then relaxed. One cell's values scatter about the glass's. Springs kept the hot anions from pairing. So fast a quench leaves more disorder than a real glass has, and the composition may really crystallise or unmix. VASP then calculated the cells in r²SCAN+rVV10 at one k-point, without spin. A cell counts as relaxed if no force is over 0.15 eV/Å. A learned potential proposes how the ions follow a strain or a field, and directions in which it slides are pinned. That can leave one cell's modulus a fifth too high. The moduli are Voigt's averages, an upper bound. Neighbours are counted within 1.32 times the cation's usual distance to its three nearest anions, and their means are over the cations. The mean bond length averages each kind of bond's median. The formation energy is from the elements' crystals and molecules, whose runs had their own cutoff and k-meshes, with no correction. The electrons' responses are plain r²SCAN's. ε∞ is from our DFT code, by perturbation theory on a 3×3×3 mesh, with the cells as VASP had relaxed them. The ions' part of κ is VASP's, with Born charges from a finite field at one k-point. The spectrum is VASP's, of independent electrons on a 3×3×3 mesh, with the empty bands raised by HSE06's shift. Tauc's line is fitted where α is 30,000 to 200,000 per cm, and no gap is given where it ends well below the cells' lowest transitions. The index is at 633 nm, from our DFT code's ε∞, with that spectrum's dispersion.", "check_against_measurements": {"summary": "Against measurements on dense films and bulk glasses of oxides and oxynitrides, this method's mean error, and its root-mean-square error in a change, were: density 1% low and 5% (45 cases); Young's modulus 18% low and 21% (29 cases); index 1% high and 3% (34 cases); dielectric constant κ 3% low and 37% (76 cases); Tauc gap 13% low and 23% (31 cases, and 1 with no value). Over amorphous materials of all sorts, they were 1% high and 2% for 50 bond lengths, and 1% high and 13% for 53 coordination numbers. No formation energy or thermal conductivity was compared. Those cases had ε∞ from VASP's finite field at one k-point, so the index and κ with our DFT code's ε∞ haven't been compared with measurements.", "properties": {"density": {"bar": "met", "least_change_taken_as_resolved": "12%"}, "Young's modulus": {"bar": "missed, with an error in a change of 21% (23% among films), against a bar of 11% and 64% for predicting no change", "least_change_taken_as_resolved": "26%"}, "refractive index": {"bar": "missed, with an error in a change of 4.1% among films, against a bar of 3.5% and 19% for predicting no change", "least_change_taken_as_resolved": "7%"}, "dielectric constant κ": {"bar": "missed, with an error in a change of 37% (45% among films), against a bar of 15% and 90% for predicting no change", "least_change_taken_as_resolved": "57%"}, "mean bond length": {"bar": "missed, with an error in a change of 2.7% among films, against a bar of 2% and 22% for predicting no change", "least_change_taken_as_resolved": "4%"}, "mean coordination number": {"bar": "missed, with an error in a change of 13% (15% among films), against a bar of 10% and 69% for predicting no change", "least_change_taken_as_resolved": "17%"}}}, "atoms_in_the_cell": {"Hf": 11, "In": 16, "O": 63, "Sn": 4, "Zn": 9}, "density_g_per_cm3": 7.42, "youngs_modulus_gpa": 116.837, "mean_coordination": 5.425, "mean_bond_length_angstrom": 2.095, "formation_energy_ev_per_atom": -2.345, "static_dielectric_constant": 19.807, "refractive_index": 2.118, "bulk_modulus_gpa": 112.854, "shear_modulus_gpa": 44.008, "electronic_dielectric_constant": 4.309, "hse06_gap_between_levels_at_gamma_ev": 2.892, "failures": [], "structure_from_the_learned_potential": {"cubic_cell_side_angstrom": 10.971, "positions_angstrom": {"Hf": [[5.745, 1.049, 7.31], [7.75, 2.956, 9.619], [2.562, 2.125, 4.277], [4.202, 6.651, 6.09], [10.039, 7.223, 2.451], [2.733, 1.694, 8.306], [0.838, 3.285, 1.815], [5.36, 0.099, 10.811], [1.828, 6.166, 2.947], [5.528, 0.859, 3.509], [10.783, 2.344, 9.642]], "In": [[9.043, 2.903, 6.672], [3.275, 9.008, 8.591], [6.524, 3.582, 4.728], [10.428, 4.496, 4.381], [10.731, 8.363, 8.65], [0.492, 0.34, 6.532], [4.364, 3.341, 1.249], [5.075, 7.99, 10.954], [10.13, 5.539, 10.388], [4.671, 8.829, 2.947], [7.097, 5.701, 1.395], [4.718, 4.553, 8.494], [0.227, 8.216, 5.523], [8.368, 10.2, 6.147], [8.255, 2.261, 1.77], [10.313, 10.644, 0.724]], "O": [[3.263, 5.937, 4.406], [7.136, 10.176, 10.914], [1.39, 10.117, 1.325], [3.79, 0.065, 7.554], [8.976, 1.686, 10.806], [1.622, 9.853, 5.461], [4.523, 2.58, 4.27], [0.202, 6.551, 4.294], [7.212, 10.635, 7.704], [1.011, 0.894, 3.634], [2.091, 1.717, 6.182], [6.909, 2.503, 6.563], [9.503, 4.008, 9.08], [10.97, 5.177, 2.403], [3.531, 10.874, 3.775], [8.17, 6.474, 3.301], [0.841, 7.29, 1.433], [3.484, 1.068, 10.129], [3.064, 5.351, 7.256], [5.604, 0.197, 5.479], [6.884, 4.574, 8.707], [4.291, 9.711, 1.029], [9.626, 0.992, 5.654], [6.812, 7.019, 10.416], [5.442, 7.068, 1.928], [6.292, 10.117, 2.89], [10.806, 9.003, 3.571], [0.507, 6.997, 7.151], [7.512, 3.778, 0.486], [1.449, 9.207, 9.459], [10.237, 9.534, 6.91], [2.67, 8.181, 3.157], [9.12, 7.095, 9.225], [5.368, 7.958, 4.783], [5.033, 9.504, 9.457], [1.514, 3.347, 8.718], [8.53, 4.204, 5.133], [9.103, 1.718, 8.388], [3.242, 7.376, 10.34], [0.211, 3.879, 0.06], [5.346, 6.524, 7.841], [9.018, 6.283, 0.915], [4.405, 2.673, 7.716], [10.035, 2.861, 2.834], [7.942, 7.299, 6.746], [9.216, 8.808, 1.466], [8.252, 8.92, 4.587], [9.67, 9.773, 9.898], [0.811, 0.886, 8.524], [5.903, 5.533, 5.182], [2.555, 4.879, 1.579], [5.396, 1.478, 1.435], [6.305, 1.515, 9.414], [3.47, 8.375, 6.65], [9.123, 0.363, 2.31], [0.527, 1.484, 0.433], [0.985, 6.016, 9.509], [7.213, 1.965, 3.563], [1.511, 3.761, 3.881], [4.159, 4.424, 10.453], [2.687, 2.233, 1.983], [10.912, 4.045, 6.432], [5.788, 4.369, 2.49]], "Sn": [[7.292, 6.534, 8.455], [1.11, 5.105, 7.683], [1.625, 9.938, 3.354], [7.234, 7.162, 4.909]], "Zn": [[8.27, 8.471, 10.758], [2.363, 0.724, 0.666], [8.192, 0.002, 9.365], [4.811, 5.755, 3.331], [8.131, 9.733, 2.782], [3.723, 10.161, 5.758], [1.862, 8.474, 0.285], [2.538, 5.559, 10.654], [10.064, 1.138, 3.786]]}}, "structure_relaxed_by_dft": {"cubic_cell_side_angstrom": 10.953, "positions_angstrom": {"Hf": [[5.742, 1.031, 7.313], [7.73, 2.956, 9.583], [2.553, 2.124, 4.279], [4.202, 6.641, 6.08], [10.025, 7.206, 2.441], [2.729, 1.694, 8.287], [0.828, 3.257, 1.809], [5.355, 0.109, 10.801], [1.833, 6.145, 2.948], [5.537, 0.842, 3.521], [10.76, 2.324, 9.636]], "In": [[9.032, 2.926, 6.677], [3.275, 8.995, 8.569], [6.504, 3.571, 4.747], [10.385, 4.501, 4.36], [10.708, 8.366, 8.63], [0.46, 0.336, 6.545], [4.36, 3.343, 1.251], [5.079, 7.991, 10.927], [10.124, 5.535, 10.374], [4.661, 8.805, 2.941], [7.085, 5.68, 1.386], [4.715, 4.549, 8.462], [0.17, 8.213, 5.51], [8.294, 10.229, 6.112], [8.211, 2.243, 1.765], [10.31, 10.607, 0.745]], "O": [[3.264, 5.916, 4.397], [7.123, 10.144, 10.918], [1.396, 10.092, 1.329], [3.788, 0.069, 7.514], [8.954, 1.696, 10.783], [1.583, 9.838, 5.453], [4.522, 2.552, 4.297], [0.206, 6.549, 4.272], [7.196, 10.594, 7.732], [1.002, 0.906, 3.605], [2.066, 1.71, 6.18], [6.909, 2.5, 6.588], [9.492, 4.001, 9.054], [0.003, 5.167, 2.378], [3.53, 10.869, 3.802], [8.167, 6.45, 3.298], [0.845, 7.273, 1.424], [3.494, 1.066, 10.11], [3.055, 5.336, 7.226], [5.703, 0.166, 5.472], [6.879, 4.567, 8.657], [4.264, 9.703, 1.027], [9.592, 1.015, 5.652], [6.794, 6.993, 10.387], [5.446, 7.055, 1.916], [6.276, 10.09, 2.859], [10.773, 8.989, 3.543], [0.498, 6.997, 7.133], [7.478, 3.769, 0.468], [1.449, 9.204, 9.437], [10.169, 9.531, 6.895], [2.664, 8.161, 3.157], [9.108, 7.088, 9.204], [5.368, 7.95, 4.78], [5.034, 9.51, 9.43], [1.51, 3.342, 8.688], [8.496, 4.223, 5.137], [9.092, 1.71, 8.376], [3.254, 7.362, 10.308], [0.225, 3.871, 0.048], [5.334, 6.543, 7.836], [8.996, 6.271, 0.908], [4.402, 2.663, 7.692], [9.993, 2.87, 2.812], [7.957, 7.271, 6.735], [9.211, 8.786, 1.449], [8.242, 8.906, 4.579], [9.671, 9.76, 9.892], [0.813, 0.877, 8.534], [5.892, 5.528, 5.196], [2.565, 4.852, 1.575], [5.421, 1.486, 1.437], [6.29, 1.504, 9.4], [3.444, 8.362, 6.619], [9.103, 0.362, 2.308], [0.526, 1.477, 0.451], [0.992, 6.021, 9.492], [7.21, 1.956, 3.585], [1.489, 3.754, 3.871], [4.156, 4.4, 10.42], [2.699, 2.217, 1.996], [10.883, 4.066, 6.414], [5.791, 4.354, 2.503]], "Sn": [[7.283, 6.527, 8.436], [1.103, 5.111, 7.67], [1.615, 9.921, 3.353], [7.237, 7.149, 4.906]], "Zn": [[8.259, 8.443, 10.731], [2.373, 0.708, 0.671], [8.195, 0.004, 9.374], [4.824, 5.754, 3.336], [8.118, 9.706, 2.764], [3.701, 10.131, 5.735], [1.879, 8.459, 0.282], [2.537, 5.544, 10.637], [10.032, 1.151, 3.787]]}}, "run_times": ["r²SCAN response to a field in our DFT code, 4 runs (98 to 103 atoms): 35 to 37 s each on one H100."]}